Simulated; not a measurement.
{"formula": "LaBiO4", "space_group": "I4_1/a", "property": "large polarons", "method": {"name": "r²SCAN, by Fröhlich's model and Feynman's solution of it, from the band masses, the Born charges and the vibrations at Γ", "program": "dft", "known_error": "In our tests on six simple semiconductors and halides, the electrons' coupling lay within 20% of the value that follows from measurements in five (listed by Devreese, arXiv:cond-mat/0004497) and was half of it in CuCl (whose measured phonon we took from memory), and holes, edges of d or f bands and compounds of Pb, Bi or Po weren't tested."}, "notes": ["Spin–orbit coupling is left out. Where an edge is made of the levels of Bi, other than s levels, it can change that carrier's mass severalfold, and the other values change with the mass.", "Masses are in electron masses, at the polar phonons' energy from each band edge, and α is the Fröhlich coupling. The model leaves out short-range forces, which can trap a carrier whatever its α.", "Here k is in the reciprocal vectors of the cell that is given.", "The remaining notes are on the crystal's structure and ground state.", "The gap in r²SCAN is typically 20 to 30% too narrow, by our tests."], "values": {"electron_frohlich_coupling": 2.24, "electron_polaron_binding_meV": 98, "electron_polaron_mass_m_e": 0.76, "hole_frohlich_coupling": 6.06, "hole_polaron_binding_meV": null, "hole_polaron_mass_m_e": null, "mean_longitudinal_polar_phonon_meV": 42}, "structure": {"origin_choice": 2, "cell": {"a": 5.54, "c": 11.72}, "sites": [["La", "4a", 0, 0.25, 0.125], ["Bi", "4b", 0, 0.25, 0.625], ["O", "16f", 0.1842, 0.002, 0.7165]], "relaxed_in": "r²SCAN", "starting_structure": "a guess, made by putting other elements into another crystal's structure, and relaxing or resizing it with learned potentials"}, "ground_state": {"method": "r²SCAN", "program": "dft", "energy_above_hull_meV_per_atom": 27, "magnetic_order": "none"}, "notes_on_the_results": {"notes": ["ε∞ is 5.02 and ε₀ is 35.9, and 1/ε∞ − 1/ε₀, as a mean over directions, is 0.171. The longitudinal polar modes that screen most lie between 16 and 81 meV. One mean stands for them only roughly.", "Electrons, at Γ: the conductivity mass is 0.49, and α uses ⟨√m⟩² = 0.49. Summed over the polar modes, α is 2.24, and with a mean phonon of 42 meV the length √(ħ/2mω) is 13.6 Å. The polaron is bound by 97.7 meV, and its mass is 0.76.", "Holes, at a point near k = (0.56, 0.06, 0): the conductivity mass is 3.4, and α uses ⟨√m⟩² = 3.6. Summed over the polar modes, α is 6.06, and with a mean phonon of 42 meV the length √(ħ/2mω) is 5.0 Å. The polaron is bound by 287 meV, and its mass is 30. The polaron's binding and mass count as no value, since so strongly coupled a carrier may well trap itself and hop, which a large polaron's model doesn't describe. Another valley at the zone-boundary point k = (0, 0, 1), 0.10 eV further from the gap, is left out.", "The remaining notes are on the crystal's structure and ground state.", "The crystal lies 27 meV per atom above another structure of this formula, one from our own calculations in space group P2_1/c."]}, "run_times": {"this_property": ["r²SCAN DFPT Γ-point phonons, permittivity and Born charges with their ground state (12 atoms, 75 k-points, further k-points of its own for the field's response): 34 s on 16 vCPUs (AMD EPYC).", "r²SCAN DFPT Γ-point phonons with their ground state (12 atoms, 432 k-points): 68 s on 16 vCPUs (AMD EPYC).", "r²SCAN single point with band energies, 5 runs (12 atoms, 4×4×4 k-mesh): from 7 s (bands at 1 k-point) to 11 s (bands at 49 k-points) on 4 vCPUs (AMD EPYC), summing to 44 s.", "r²SCAN single point with band energies (12 atoms, 4×4×4 k-mesh, bands at 197 k-points): 9 s on 16 vCPUs (AMD EPYC).", "Together these used 33 vCPU-minutes."]}}